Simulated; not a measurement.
{"formula": "BaGeS2", "space_group": "P2_1/c", "property": "orbital make-up of the electronic states", "method": {"name": "r²SCAN+rVV10, with Löwdin's projections of the states", "program": "our DFT code", "known_error": "In our tests on 61 crystals, our DFT code and VASP agreed within 0.05 eV on a centre and 1 point on a share nine times in ten, but another choice of orbitals often changes a share by 10 to 60% of itself, and typically moves a centre by 0.1 eV, or by 0.3 for an early metal's d and 0.7 for a metal's p."}, "notes": ["Our DFT code projects the states on free atoms' orbitals, made orthogonal by Löwdin's method, and our own script averages over energy, so counts and shares are approximate.", "A shell's centre is the mean energy of the middle 80% of its filled states, over all its element's atoms, and its marks are the means around their 10% and 90% points. Its count includes its share of the bonds, so a formally empty shell has one too.", "Energies are from the valence-band top, and states are counted down to −17 eV. A shell may have gaps between its marks, so its centre is a mean and needn't be a level. Weight in a distant band can pull a mark far out, and the centre too.", "The shares of the highest filled and the lowest empty state are means over any states that are degenerate with them. Those within 0.3 eV can differ, since a flatter band nearby can outweigh that state.", "The rest of the states lies in shells that aren't named, such as most elements' outer s, or in no orbital, as between the atoms. Most metals' empty p shells aren't projected on, so their neighbours' counts and shares take in part of that weight.", "The empty d shell of Ba is projected on for the shares, and not for the counts.", "The d shell of Ba is wide enough to take in part of the neighbours' states, so its weight in the filled states can be too high.", "These states are calculated without spin–orbit coupling, which would split Ba 5p.", "The remaining notes are on the crystal's structure and ground state.", "The gap in r²SCAN+rVV10 is typically 20 to 30% too narrow, by our tests."], "structure": {"cell": {"a": 5.904, "b": 11.855, "c": 6.196, "beta": 98.94}, "sites": [["Ba", "4e", 0.0835, 0.1156, 0.2594], ["Ge", "4e", 0.4335, 0.6381, 0.6931], ["S", "4e", 0.172, 0.124, 0.7716], ["S", "4e", 0.3894, 0.6706, 0.0699]], "relaxed_in": "r²SCAN+rVV10", "starting_structure": "a calculated one from the Open Quantum Materials Database"}, "values": {"filled_shells": {"Ba 5p": {"electrons_per_atom": 6.0, "centre_eV": -12.36, "lower_mark_eV": -13.2, "upper_mark_eV": -11.5}, "Ge 4s": {"electrons_per_atom": 1.7, "centre_eV": -6.78, "lower_mark_eV": -12.9, "upper_mark_eV": -0.6}, "Ge 4p": {"electrons_per_atom": 2.2, "centre_eV": null, "lower_mark_eV": null, "upper_mark_eV": -0.5}, "S 3p": {"electrons_per_atom": 4.9, "centre_eV": -2.24, "lower_mark_eV": -5.1, "upper_mark_eV": -0.8}}, "shares_within_0.3_eV_of_the_valence_band_top_percent": {"S 3p": 58, "Ge 4p": 20, "Ge 4s": 13, "Ba 5d": 6, "the rest": 3}, "shares_within_0.3_eV_of_the_conduction_band_bottom_percent": {"Ge 4p": 45, "Ba 5d": 28, "S 3p": 10, "Ge 4s": 3, "the rest": 15}, "shares_of_the_highest_filled_state_percent": {"S 3p": 53, "Ge 4p": 21, "Ge 4s": 14, "Ba 5d": 9, "the rest": 3}, "shares_of_the_lowest_empty_state_percent": {"Ge 4p": 49, "Ba 5d": 19, "S 3p": 12, "Ge 4s": 2, "the rest": 17}}, "ground_state": {"method": "r²SCAN+rVV10", "program": "our DFT code", "energy_above_hull_meV_per_atom": 101, "magnetic_order": "none"}, "notes_on_the_results": {"notes": ["Part of Ge 4p lies far down, among the s bands, which pull its lower mark down to −12.4 eV, and can pull its centre too, which comes out at −3.73 eV, so neither is given as a value.", "The highest energy at which Ba 5p holds most of the states is −11.84 eV, with no empty range between that and the next filled states."]}, "run_times": {"this_property": ["Our DFT code, r²SCAN+rVV10 single point with density of states, 2 runs (16 atoms, 60 k-points, 450-point k-mesh for the density of states): 39 to 44 s each on 16 vCPUs (AMD EPYC).", "Of these, the runs added for the analysis of the shells (methods run: r²SCAN+rVV10) used 10 vCPU-minutes.", "Of these, the runs added for the analysis of the band edges (methods run: r²SCAN+rVV10) used 12 vCPU-minutes.", "A calculation may also rest on runs that weren't added for it."]}}